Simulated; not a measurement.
{"formula": "YMo2F11", "space_group": "Ibam", "property": "magnetic ordering temperature, exchange couplings and magnons", "method": {"name": "r²SCAN+U (U = 2.7 eV on Mo) fit to collinear orders' energies, with a classical Monte Carlo", "program": "The DFT code and UppASD 6.0.2", "known_error": "On oxides and fluorides with a U it was mostly too low, and came within a quarter of the measured ordering temperature for 7 of 9 in our first test but only 1 of 11 in a second, where it gave 0.1 to 2 times the measured one, and it was far too high for a ferromagnetic iodide."}, "notes": ["The couplings are from the energies of collinear orders, with the relaxed crystal held. 13 runs were made, in cells of up to 56 atoms. The k-meshes have 16 to 27 points.", "The magnons are from linear spin-wave theory without anisotropy.", "The Curie–Weiss temperature is much rougher than an ordering temperature, and can have the wrong sign where couplings compete.", "A coupling's neighbours are the number of such pairs that an atom of its first site has, on average.", "With the same couplings, quantum spins S would have mean-field and Curie–Weiss temperatures (S + 1)/S times as large as these classical ones.", "With a U the couplings and magnons may still be too strong. Classical spins order too low, which can hide that in the temperature.", "The remaining notes are on the crystal's structure and ground state.", "The gap in r²SCAN+U may be too narrow, but a U on Mo or W can also open a gap in a crystal that is really a metal.", "r²SCAN+U can choose the wrong magnetic order, or give one to a crystal that really has none."], "caution": "Some of these results are doubtful; see the notes after them.", "structure": {"cell": {"a": 7.542, "b": 9.705, "c": 10.578}, "sites": [["Y", "4a", 0, 0, 0.25], ["Mo", "8j", 0.1392, 0.3193, 0], ["F", "4d", 0.5, 0, 0], ["F", "8j", 0.1325, 0.7164, 0], ["F", "16k", 0.0959, 0.185, 0.1395], ["F", "16k", 0.2341, 0.0708, 0.3691]], "relaxed_in": "r²SCAN+U (U = 2.7 eV on Mo)", "starting_structure": "a calculated one from the Alexandria database"}, "values": {"neel_temperature_K": 17, "mean_field_temperature_K": 48, "curie_weiss_temperature_K": -54, "model_keeps_the_order": true, "magnon_bandwidth_meV": 12, "fastest_magnon_speed_km_per_s": 4.6, "slowest_magnon_speed_km_per_s": 1.1, "mean_spins_with_what_they_induce_μB": {"Mo": 2.0}, "chief_couplings": [{"pair": "Mo–Mo", "distance_Å": 4.0, "neighbours": 2, "spins": "opposed", "J_meV": -2.75}, {"pair": "Mo–Mo", "distance_Å": 4.09, "neighbours": 1, "spins": "opposed", "J_meV": -7.57}, {"pair": "Mo–Mo", "distance_Å": 5.13, "neighbours": 2, "spins": "parallel", "J_meV": -0.39}, {"pair": "Mo–Mo", "distance_Å": 5.69, "neighbours": 2, "spins": "parallel", "J_meV": -0.01}, {"pair": "Mo–Mo", "distance_Å": 5.71, "neighbours": 2, "spins": "opposed", "J_meV": -0.07}, {"pair": "Mo–Mo", "distance_Å": 6.35, "neighbours": 2, "spins": "opposed", "J_meV": -0.01}, {"pair": "Mo–Mo", "distance_Å": 6.48, "neighbours": 1, "spins": "opposed", "J_meV": -0.01}]}, "ground_state": {"method": "r²SCAN+U", "program": "dft", "energy_above_hull_meV_per_atom": 6, "magnetic_order": "antiferromagnetic"}, "notes_on_the_results": {"notes": ["They are fitted to E = −Σ J e·e over pairs of unit vectors, so a positive J favours parallel spins. There are 7 couplings, out to 6.5 Å, which take in those of longer bonds. The fit misses the energies by 0.00 meV per spin, where those energies span 13 meV per spin.", "All of one atom's couplings add up to: Mo +12.4 meV. In such a sum each counts as positive where it favours this order. In the model, parallel spins lie 13 meV per spin above this order, with the structure held.", "In the model this order is stable against every small turn, so no spiral, canting or other order lies lower.", "In one direction its order has next to no stiffness, since its layers or chains are hardly coupled or since couplings cancel, and a lone layer or chain of such spins never quite orders. So the Monte Carlo's figure is only an estimate: the temperature at which the order spreads across the finite sample that was simulated, or across one of its layers. Whether and where the real crystal orders would depend on its anisotropy and on quantum fluctuations, which are left out."]}, "run_times": {"this_property": ["r²SCAN+U single point, 3 runs (28 atoms, 3×3×3 k-mesh, spin-polarised): 18 to 36 s each on 4 vCPUs (AMD EPYC), summing to 77 s.", "r²SCAN+U single point, 10 runs (spin-polarised): from 11 s (28 atoms, 3×3×3 k-mesh) to 25 s (56 atoms, 3×3×3 k-mesh) on 16 vCPUs (AMD EPYC), summing to 3.4 min.", "UppASD, classical Heisenberg Monte Carlo temperature scan with the model's ground state and spin waves (4 spins and 24 couplings per cell, supercells of some thousands of spins): 27 s on 16 vCPUs (AMD EPYC).", "Together these used 67 vCPU-minutes."]}}